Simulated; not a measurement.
{"material": "amorphous Hf₅₅Ba₃₉La₆ oxide", "nominal_atomic_percent": {"Ba": 15.12, "Hf": 21.32, "La": 2.33, "O": 61.24}, "how_its_cells_were_made": "The learned potential PET-MAD-S 1.6 cooled 6 melts of about 99 atoms (starting temperature 4400 to 4500 K) at 98 to 99 K/ps, with its pressure corrected to DFT's, to 45% of their starting temperature, and then to 300 K in a few ps. VASP, in r²SCAN+rVV10 without spin, then relaxed each glass's atoms and volume at 0 K. Springs kept the hot anions from pairing. So fast a quench leaves more disorder than a real glass has, and the composition may really crystallise or unmix.", "cell": "Number 2 of 6. One cell's values scatter about the glass's.", "atoms_in_the_cell": {"Ba": 15, "Hf": 21, "La": 2, "O": 60}, "structure": {"method": "A learned potential's quench, last relaxed in r²SCAN+rVV10 by our DFT code.", "cubic_cell_side_angstrom": 11.645, "positions_angstrom": {"Ba": [[10.5, 2.38, 2.8], [4.74, 9.5, 1.47], [3.46, 7.13, 4.06], [9.7, 1.83, 10.17], [5.77, 1.69, 9.3], [4.38, 5.79, 10.79], [6.59, 7.84, 6.43], [6.23, 1.69, 1.8], [0.56, 10.16, 2.72], [0.45, 4.14, 5.94], [1.45, 0.45, 11.49], [11.44, 5.24, 10.45], [2.14, 4.16, 1.74], [7.58, 6.27, 10.61], [10.88, 7.71, 5.79]], "Hf": [[10.24, 8.59, 0.22], [2.29, 1.28, 4.14], [6.46, 5.23, 2.31], [0.17, 9.73, 8.63], [1.79, 8.05, 0.06], [4.47, 3.63, 4.4], [2.15, 9.92, 5.75], [8.47, 10.91, 4.67], [8.96, 11.07, 1.48], [8.68, 4.13, 7.76], [2.66, 0.41, 8.07], [11.23, 1.06, 6.92], [7.47, 8.29, 3.14], [8.67, 10.54, 7.87], [5.28, 4.69, 7.3], [6.93, 10.1, 10.44], [7.24, 2.53, 5.53], [2.3, 6.59, 7.74], [10.24, 6.14, 2.05], [2.12, 3.24, 9.35], [8.7, 5.11, 4.68]], "La": [[5.11, 11.2, 5.37], [4.0, 9.1, 8.86]], "O": [[0.48, 2.62, 10.4], [4.07, 3.82, 8.59], [7.47, 10.37, 2.67], [7.31, 6.52, 4.18], [1.84, 6.26, 5.92], [6.81, 5.08, 8.54], [7.66, 2.35, 7.49], [11.63, 8.66, 10.38], [2.77, 10.8, 3.97], [6.32, 4.34, 0.6], [0.17, 7.71, 1.28], [3.13, 1.5, 9.73], [10.72, 10.59, 0.64], [3.05, 7.04, 1.13], [9.62, 5.49, 6.55], [7.26, 4.59, 6.13], [7.1, 0.79, 4.5], [1.35, 4.96, 8.34], [2.04, 10.56, 9.3], [2.46, 3.34, 4.35], [2.49, 7.44, 9.88], [8.73, 1.28, 1.04], [8.59, 5.02, 2.45], [7.42, 9.09, 8.7], [1.42, 1.35, 2.36], [10.31, 2.73, 7.5], [9.2, 4.37, 9.64], [5.72, 8.93, 4.04], [3.88, 9.18, 6.32], [8.38, 9.53, 11.64], [5.27, 2.8, 6.16], [6.52, 3.58, 3.73], [9.87, 11.42, 3.24], [4.34, 6.6, 7.92], [8.63, 8.91, 4.77], [7.87, 11.6, 9.38], [0.9, 10.96, 6.99], [11.36, 4.67, 1.43], [4.57, 5.3, 5.53], [1.36, 1.97, 7.74], [7.23, 10.52, 6.39], [10.54, 5.83, 4.03], [2.49, 4.34, 10.97], [9.07, 3.14, 4.79], [5.42, 8.74, 10.62], [6.49, 7.18, 1.68], [9.65, 11.56, 6.18], [2.35, 9.79, 0.64], [1.2, 8.7, 4.6], [4.58, 11.32, 8.13], [1.36, 8.43, 7.55], [4.47, 4.92, 2.8], [3.02, 0.42, 6.05], [10.09, 9.08, 7.85], [0.4, 1.45, 5.09], [9.4, 8.2, 2.17], [5.95, 11.45, 11.54], [9.71, 6.67, 0.01], [4.32, 1.59, 3.7], [10.67, 11.51, 8.69]]}}, "density": {"method": "The volume that VASP's r²SCAN+rVV10 gave after the learned potential's quench.", "known_error": "It was 4% from the measured density (root mean square) in 45 oxide glasses and dense films.", "g_per_cm3": 7.41}, "thermal_conductivity": {"method": "Calculated by the harmonic theory of Allen and Feldman, in r²SCAN+rVV10 without spin, by our plane-wave PAW DFT code. That relaxed the cell's atoms again at its volume, to 0.003 eV/Å, and found its force constants by perturbation theory, at 500 eV and Γ. They were interpolated to 4×4×4 wavevectors, with the long-ranged forces of the Born charges. A mode's diffusivity sums its couplings to the others by the heat flux, and we gave that sum's delta function a Gaussian's standard deviation of 0.89 meV, which is four spacings of the lower half of the modes. The modes have Bose–Einstein statistics, and the structure is frozen at every temperature. Anharmonicity, the long free paths of sound waves, any electrons' heat and a film's interfaces are left out.", "known_error": "It usually reads low, and it failed its check on films. For about 55 bulk oxide glasses at room temperature, it gave a median 0.8 of the measured value, and 0.65 to 1.1 for eight in ten. About a quarter of those were measured as diffusivities, which we multiplied by our own heat capacities. For 19 oxide and nitride films the median was 0.8 too, but that range was 0.5 to 1.6, and it predicted the changes between one laboratory's films no better than assuming none. In–Zn and In–Ga–Zn oxides read 0.45 to 0.75, and no oxide of Hf or Zr could be checked. Other temperatures are nearly unchecked, and the cold values can be much lower still, as Si₃N₄'s was at 100 K.", "at_300_k_w_per_m_k": 0.593, "along_x_y_and_z_at_300_k_w_per_m_k": [0.641, 0.592, 0.546], "by_temperature_w_per_m_k": {"100 K": 0.344, "150 K": 0.442, "200 K": 0.512, "250 K": 0.56, "300 K": 0.593, "400 K": 0.633, "500 K": 0.655, "600 K": 0.668}}, "dielectric_response": {"method": "Perturbation theory in r²SCAN+rVV10 by our DFT code, on a shifted 2×2×2 mesh, with the ions' part from the harmonic modes at Γ. One soft mode can dominate that part in a cell.", "known_error": "These weren't themselves checked against measurements. In 356 oxide cells both constants were a median 2% above those of a method in VASP, whose static constant erred by about 25% against measured oxides. That one was 1.6 to 1.8 times too high for five of nine films with much La or Zr, and only 0.4 to 0.6 of the four highest measured constants, those of Nb₂O₅, SrTa₂O₆, LaLuO₃ and a bismuth borate.", "electronic_dielectric_constant": 3.82, "static_dielectric_constant": 18.3, "mean_born_charges_e": {"Ba": 2.78, "Hf": 4.51, "La": 4.04, "O": -2.41}}, "run_times": ["r²SCAN+rVV10 relaxation, perturbation theory with a field and Allen–Feldman sums in our DFT code (98 atoms): 997 s on 16 vCPUs (AMD EPYC)."]}